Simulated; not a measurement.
{"material": "amorphous SiO₂/largely crystalline HfO₂ with an oxide layer of 50% Ba and 50% Nb", "family": "dipole layers between amorphous silica and largely crystalline hafnia", "design": {"dopant": "Ba", "codopant": "Nb", "share": 50}, "added_cations_1e14_per_cm2": {"Ba": 3.63, "Nb": 3.63}, "method": "Learned potentials made this structure. NEP89 quenched the two films, and PET-MAD relaxed them, and then, with every mass set to 25 u, melted the middle of the stack at 5000 K, held it at 3200 K for 4.5 ps, cooled it to 1400 K in 9 ps and then to 100 K, and relaxed it. r²SCAN at 500 eV (PAW, Γ point, dipole correction) then relaxed it for up to 12 steps, towards 0.12 eV/Å. Atoms tagged 0 stayed where the potentials put them, and those tagged 2 moved as one body. The undoped stacks' and crystalline oxides' values were calculated beforehand in the DFT code, with the same PAW files. A threshold shift is the vacuum step of a blank, which is the same stack with a layer of HfO₂, less this stack's.", "check_against_measurements": "This method missed its check: for six elements, differences between mean shifts were 0.32 V off, where 0.25 was allowed and predicting no change gives 0.44. That supports a large change's direction, and not its size. The other quantities are unchecked. No measured shift was compared for Ba. No measured shift was compared for Nb.", "limits": "There is no silicon channel, gate metal or fixed charge, and the layer was put at the interface by hand. The potentials have no explicit long-range electrostatics. PET-MAD's energies favour large dipoles more than r²SCAN's do, so it probably exaggerates differences between layers. The slab's free faces can set its gap. The melt's height is fixed by an assumed volume for each oxide, which the added thickness mostly repeats.", "note": "This is one small glass. Its step scatters from glass to glass by 0.6 to 1.2 V, depending on the layer, so only the mean of many is a prediction. A state's shares are as the DFT code divides it among the atoms, and another division would give other shares.", "zero_of_the_shifts": "The blank only adds HfO₂ to HfO₂, which should shift nothing, yet its vacuum step lies 0.26 ± 0.05 V from that of the stack with no layer, for an unknown cause. So the zero of these shifts is unsure by about that much, and those from the blank were mostly more negative than the measured ones.", "threshold_shift_of_all_cells_V": {"mean": -0.804, "standard_error": 0.074, "cells": 128, "mean_from_the_stack_with_no_layer": -0.539}, "r2SCAN": {"vacuum_step_hafnia_less_silica_eV": -0.956, "slab_gap_eV": 2.956, "highest_filled_state_shares": {"Si": 0.05, "O": 0.95, "Hf": 0.0, "Nb": 0.0, "Ba": 0.01}, "lowest_empty_state_shares": {"Si": 0.0, "O": 0.33, "Hf": 0.04, "Nb": 0.62, "Ba": 0.01}, "threshold_shift_V": -0.66, "largest_force_left_eV_per_angstrom": 0.089, "dopants": {"Ba": {"effective_coordination_number": 6.34, "oxygen_bond_angstrom": 2.783, "share_of_its_oxygens_on_Si": 0.7, "share_of_its_oxygens_on_Hf": 0.26}, "Nb": {"effective_coordination_number": 4.82, "oxygen_bond_angstrom": 1.923, "share_of_its_oxygens_on_Si": 0.11, "share_of_its_oxygens_on_Hf": 0.56}}, "Si_O_Si_bridges": 43, "oxygens_on_one_Si": 10, "O_O_bonds": 0}, "structure_from_the_learned_potentials": {"cell_angstrom": [10.5, 10.5, 29.0], "elements": "Si O Si O O O O O O Si O O O O Si Si O Si O Si O O O O Si O Si Si O O Si O O Si Si Si O O O Si O Si O O O Si Si Si Si O O O O O O O O O O O Si Si O O Si O O Si O O O O Hf O O O O O O O O O O O Hf Hf Hf O Hf O O O O O Hf Hf O O Hf O Hf O O O Hf O O O O Hf Hf O O Hf O O O O Hf Hf O O Hf Hf O O Hf O O Hf O O O Hf Hf O O O Hf O Hf O Hf O Nb O O O Nb O Ba O Ba Nb Nb Ba O O O O O Ba O O O O", "tags": "1110101011001010111000011000011000001001101011011110011011100010000111001111212221121112122211122121222212112221222121112112111221111221122122221111111111111111111111", "positions_angstrom": [[4.324, 9.79, 11.501], [0.011, 0.775, 10.057], [7.786, 6.644, 13.96], [9.895, 1.526, 6.01], [7.757, 3.082, 9.713], [2.95, 8.216, 5.287], [3.838, 8.942, 12.762], [3.954, 6.67, 8.712], [6.979, 1.64, 11.721], [10.108, 0.77, 11.654], [7.539, 0.433, 5.241], [5.524, 9.154, 5.212], [3.387, 1.741, 14.645], [8.316, 4.594, 7.653], [7.302, 0.074, 11.316], [4.426, 3.384, 8.535], [3.446, 3.28, 12.481], [7.26, 4.352, 8.818], [1.995, 2.418, 10.341], [0.412, 2.685, 6.552], [1.203, 8.597, 7.199], [1.874, 0.763, 8.177], [1.94, 2.366, 6.136], [7.289, 5.58, 9.902], [8.226, 5.646, 11.215], [10.326, 4.081, 5.988], [7.068, 9.426, 5.683], [8.041, 10.284, 8.282], [0.317, 2.795, 8.181], [5.965, 7.848, 9.662], [3.703, 3.226, 14.139], [9.375, 7.399, 7.233], [2.1, 6.208, 6.782], [9.219, 7.242, 5.615], [4.06, 9.236, 5.942], [2.875, 1.327, 6.987], [0.763, 0.528, 12.667], [3.12, 4.274, 8.207], [8.546, 5.795, 5.29], [8.01, 2.808, 11.283], [3.88, 0.853, 11.493], [1.636, 7.568, 6.009], [7.675, 6.727, 12.284], [5.764, 4.244, 8.182], [9.495, 2.327, 11.746], [3.426, 2.346, 11.129], [8.265, 1.59, 6.118], [4.636, 8.191, 8.916], [0.59, 6.75, 10.435], [4.512, 3.053, 10.129], [7.463, 10.324, 9.75], [0.289, 7.352, 5.082], [3.415, 0.221, 5.943], [9.788, 5.758, 10.863], [3.844, 9.114, 10.093], [9.588, 9.929, 7.946], [2.479, 2.93, 17.632], [1.331, 7.02, 11.807], [8.786, 10.287, 11.921], [7.849, 1.303, 7.697], [10.303, 8.498, 7.996], [2.657, 5.803, 8.256], [1.495, 5.892, 9.382], [7.112, 9.356, 7.315], [8.732, 4.411, 6.109], [4.313, 8.902, 7.493], [8.168, 8.371, 5.081], [1.022, 1.703, 9.204], [8.456, 8.083, 14.298], [10.495, 8.005, 9.548], [4.19, 2.051, 7.633], [7.878, 3.098, 5.616], [5.726, 5.128, 16.027], [3.721, 0.395, 20.337], [0.602, 5.33, 16.157], [2.949, 9.861, 15.758], [0.622, 4.306, 23.918], [9.558, 0.684, 18.268], [4.123, 4.306, 23.918], [0.622, 9.555, 23.919], [9.374, 1.896, 21.909], [0.852, 1.457, 16.035], [7.263, 2.739, 19.42], [7.623, 9.554, 23.918], [5.832, 9.092, 19.979], [2.353, 4.648, 16.782], [3.833, 6.844, 18.722], [4.124, 9.554, 23.918], [0.601, 7.306, 17.889], [5.874, 9.872, 22.099], [5.871, 1.899, 21.909], [9.374, 9.871, 22.098], [0.512, 8.301, 19.689], [5.991, 9.795, 11.848], [9.328, 2.195, 19.696], [2.372, 8.404, 23.489], [4.12, 7.114, 23.856], [5.74, 3.913, 17.717], [9.374, 3.155, 23.491], [5.153, 3.768, 14.645], [4.124, 5.739, 22.388], [7.625, 4.305, 23.919], [7.626, 7.113, 23.859], [4.124, 1.865, 23.865], [7.785, 6.815, 18.764], [2.373, 4.624, 22.1], [0.14, 8.1, 16.105], [3.97, 8.339, 20.144], [9.374, 4.619, 22.096], [5.874, 3.154, 23.492], [9.374, 8.404, 23.49], [8.085, 0.514, 20.358], [0.623, 7.113, 23.862], [4.125, 0.492, 22.393], [2.367, 7.15, 21.905], [4.338, 2.824, 19.658], [0.624, 1.864, 23.864], [4.336, 5.548, 20.173], [9.232, 4.816, 16.535], [2.291, 9.483, 19.764], [2.375, 1.902, 21.91], [9.607, 5.936, 18.282], [9.384, 9.61, 19.721], [2.373, 3.156, 23.493], [0.613, 0.283, 20.339], [0.661, 2.933, 19.898], [2.475, 2.096, 19.647], [5.874, 4.622, 22.1], [5.874, 7.147, 21.907], [5.792, 4.098, 19.918], [9.384, 3.186, 17.781], [7.39, 5.496, 20.177], [7.453, 5.816, 16.908], [7.624, 0.489, 22.391], [0.623, 5.741, 22.389], [7.724, 8.395, 20.127], [6.255, 6.431, 14.461], [7.623, 1.863, 23.861], [0.625, 0.492, 22.392], [5.814, 7.494, 18.581], [7.626, 5.738, 22.389], [9.376, 7.147, 21.907], [5.873, 8.404, 23.488], [2.374, 9.876, 22.101], [2.708, 0.979, 16.463], [2.242, 0.474, 18.308], [7.925, 4.244, 12.028], [7.363, 1.629, 16.694], [6.102, 1.815, 17.961], [9.049, 8.44, 17.994], [5.416, 10.18, 14.774], [2.017, 5.818, 18.393], [4.919, 6.607, 11.616], [9.546, 1.683, 16.455], [8.757, 8.906, 16.012], [1.341, 8.848, 13.736], [8.792, 5.525, 14.529], [6.016, 0.101, 18.76], [9.325, 3.113, 15.274], [2.607, 4.263, 14.741], [6.998, 8.961, 16.366], [0.332, 4.211, 13.317], [4.066, 5.897, 16.766], [4.59, 1.359, 16.901], [9.106, 0.109, 15.381], [2.49, 8.274, 18.097]]}, "structure_after_r2SCAN": {"cell_angstrom": [10.5, 10.5, 29.0], "elements": "Si O Si O O O O O O Si O O O O Si Si O Si O Si O O O O Si O Si Si O O Si O O Si Si Si O O O Si O Si O O O Si Si Si Si O O O O O O O O O O O Si Si O O Si O O Si O O O O Hf O O O O O O O O O O O Hf Hf Hf O Hf O O O O O Hf Hf O O Hf O Hf O O O Hf O O O O Hf Hf O O Hf O O O O Hf Hf O O Hf Hf O O Hf O O Hf O O O Hf Hf O O O Hf O Hf O Hf O Nb O O O Nb O Ba O Ba Nb Nb Ba O O O O O Ba O O O O", "tags": "1110101011001010111000011000011000001001101011011110011011100010000111001111212221121112122211122121222212112221222121112112111221111221122122221111111111111111111111", "positions_angstrom": [[4.289, 9.85, 11.465], [-0.033, 0.826, 10.052], [7.599, 6.962, 13.722], [9.895, 1.526, 6.01], [7.761, 3.126, 9.708], [2.95, 8.216, 5.287], [3.793, 8.966, 12.698], [3.954, 6.67, 8.712], [6.948, 1.729, 11.7], [10.068, 0.868, 11.651], [7.539, 0.433, 5.241], [5.524, 9.154, 5.212], [3.136, 2.12, 14.499], [8.316, 4.594, 7.653], [7.269, 0.157, 11.3], [4.426, 3.384, 8.535], [3.38, 3.485, 12.32], [7.249, 4.365, 8.797], [1.982, 2.442, 10.297], [0.412, 2.685, 6.552], [1.203, 8.597, 7.199], [1.874, 0.763, 8.177], [1.94, 2.366, 6.136], [7.227, 5.639, 9.8], [8.136, 5.748, 11.113], [10.326, 4.081, 5.988], [7.068, 9.426, 5.683], [8.041, 10.284, 8.282], [0.317, 2.795, 8.181], [5.905, 7.906, 9.728], [3.593, 3.554, 13.965], [9.375, 7.399, 7.233], [2.1, 6.208, 6.782], [9.219, 7.242, 5.615], [4.06, 9.236, 5.942], [2.875, 1.327, 6.987], [0.737, 0.6, 12.638], [3.12, 4.274, 8.207], [8.546, 5.795, 5.29], [7.98, 2.903, 11.289], [3.818, 0.917, 11.559], [1.636, 7.568, 6.009], [7.571, 6.909, 12.064], [5.764, 4.244, 8.182], [9.468, 2.432, 11.747], [3.393, 2.397, 11.098], [8.265, 1.59, 6.118], [4.598, 8.216, 8.935], [0.553, 6.735, 10.394], [4.53, 3.011, 10.103], [7.445, 10.344, 9.744], [0.289, 7.352, 5.082], [3.415, 0.221, 5.943], [9.711, 5.805, 10.781], [3.788, 9.209, 10.045], [9.588, 9.929, 7.946], [2.19, 3.301, 17.325], [1.284, 6.934, 11.787], [8.752, 10.392, 11.908], [7.849, 1.303, 7.697], [10.303, 8.498, 7.996], [2.657, 5.803, 8.256], [1.47, 5.882, 9.354], [7.112, 9.356, 7.315], [8.732, 4.411, 6.109], [4.313, 8.902, 7.493], [8.168, 8.371, 5.081], [1.009, 1.705, 9.193], [8.183, 8.442, 14.019], [10.51, 8.03, 9.547], [4.19, 2.051, 7.633], [7.878, 3.098, 5.616], [5.479, 5.462, 15.803], [3.409, 0.846, 20.048], [0.394, 5.555, 15.815], [2.691, 10.199, 15.511], [0.328, 4.765, 23.624], [9.265, 1.063, 17.984], [3.83, 4.766, 23.624], [0.329, 10.015, 23.625], [9.081, 2.356, 21.615], [0.51, 1.771, 15.785], [6.957, 3.138, 19.16], [7.33, 10.014, 23.624], [5.573, 9.442, 19.743], [2.138, 5.041, 16.531], [3.572, 7.261, 18.451], [3.831, 10.014, 23.624], [0.342, 7.732, 17.685], [5.58, 10.332, 21.805], [5.578, 2.358, 21.615], [9.081, 10.331, 21.804], [0.252, 8.728, 19.472], [5.938, 9.91, 11.826], [9.047, 2.596, 19.403], [2.079, 8.864, 23.195], [3.826, 7.574, 23.562], [5.421, 4.267, 17.452], [9.081, 3.614, 23.197], [5.073, 4.025, 14.425], [3.83, 6.199, 22.094], [7.332, 4.765, 23.625], [7.332, 7.573, 23.565], [3.831, 2.324, 23.572], [7.518, 7.226, 18.445], [2.08, 5.083, 21.806], [-0.12, 8.395, 15.836], [3.693, 8.759, 19.87], [9.081, 5.078, 21.802], [5.58, 3.614, 23.198], [9.081, 8.863, 23.196], [7.81, 0.935, 20.071], [0.33, 7.572, 23.569], [3.831, 0.952, 22.099], [2.074, 7.61, 21.611], [4.026, 3.257, 19.391], [0.331, 2.324, 23.57], [4.055, 5.971, 19.891], [9.004, 5.171, 16.278], [2.022, 9.902, 19.51], [2.082, 2.362, 21.617], [9.367, 6.322, 17.975], [9.106, 10.025, 19.454], [2.08, 3.616, 23.199], [0.318, 0.745, 20.05], [0.364, 3.37, 19.585], [2.164, 2.513, 19.35], [5.581, 5.082, 21.807], [5.581, 7.607, 21.613], [5.508, 4.484, 19.684], [9.058, 3.545, 17.503], [7.103, 5.926, 19.867], [7.191, 6.127, 16.653], [7.331, 0.949, 22.097], [0.33, 6.201, 22.095], [7.47, 8.784, 19.829], [6.061, 6.7, 14.172], [7.33, 2.323, 23.567], [0.332, 0.951, 22.098], [5.541, 7.877, 18.319], [7.332, 6.198, 22.095], [9.083, 7.607, 21.613], [5.58, 8.864, 23.195], [2.081, 10.335, 21.808], [2.368, 1.317, 16.195], [1.921, 0.857, 18.038], [7.849, 4.368, 11.978], [7.027, 1.956, 16.444], [5.779, 2.17, 17.733], [8.869, 8.824, 17.743], [5.225, 10.484, 14.705], [1.753, 6.216, 18.106], [4.749, 6.602, 11.66], [9.185, 2.028, 16.174], [8.536, 9.227, 15.737], [1.296, 8.89, 13.595], [8.651, 5.918, 14.324], [5.748, 0.448, 18.531], [8.998, 3.459, 15.004], [2.576, 4.705, 14.495], [6.805, 9.105, 16.198], [0.231, 4.495, 13.196], [3.848, 6.327, 16.506], [4.26, 1.681, 16.75], [8.711, 0.457, 15.108], [2.207, 8.684, 17.837]]}, "run_times": ["melt and quench of 2 cells with the learned potential PET-MAD, 64 runs (166 atoms): 2,887 to 5,037 s each on 4 vCPUs (AMD EPYC, Intel Xeon).", "r²SCAN relaxation, 128 runs (166 atoms): 111 to 1,310 s each on 16 vCPUs (AMD EPYC, Intel Xeon).", "HSE06 single point, 4 runs (166 atoms): 377 to 458 s each on 16 vCPUs (AMD EPYC)."]}